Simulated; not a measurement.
{"formula": "Ca4Bi2O", "space_group": "I4/mmm", "property": "electric field gradients and quadrupole couplings", "method": {"name": "r²SCAN+rVV10", "program": "dft", "known_error": "In our tests on 74 crystals, 83 quadrupole couplings of various elements lay typically 10% from the measured ones, and within 25% four times in five, though small ones can be far off."}, "notes": ["The gradients are for atoms at rest. Vzz is the tensor's principal value of largest size. A coupling is the size of eQVzz/h, for the isotope's tabulated quadrupole moment Q (Stone, IAEA, INDC(NDS)-0833, 2021, and for Bi arXiv:2503.19488). A site's number counts its element's sites in the structure's order. The gradients are calculated with harder PAW data than usual, which can change the gradients at elements other than Bi by about a tenth.", "Spin–orbit coupling is left out, which can move the gradients at and beside Bi. In our tests it moved some heavy elements' by next to nothing, and Bi's in Bi₂Se₃ by over half.", "The remaining notes are on the crystal's structure and ground state.", "Without spin–orbit coupling, the gap in r²SCAN+rVV10 of a compound of Pb, Bi or Po can be far wider than the real one, as it is in PbTe and Bi₂Te₃.", "With spin–orbit coupling a gap in r²SCAN+rVV10 is usually too narrow, so it needn't be nearer the real one than the gap without."], "values": {"sites": {"Ca1": {"Vzz_1e21_V_per_m2": -4.61, "asymmetry": 0.15, "isotope": "43Ca", "quadrupole_coupling_size_MHz": 4.54, "highest_NQR_line_MHz": 0.972}, "Ca2": {"Vzz_1e21_V_per_m2": -0.61, "asymmetry": 0.0, "isotope": "43Ca", "quadrupole_coupling_size_MHz": 0.606, "highest_NQR_line_MHz": 0.13}, "Bi": {"Vzz_1e21_V_per_m2": -5.62, "asymmetry": 0.0, "Vzz_axis": "along c (towards a neighbouring Ca)", "isotope": "209Bi", "quadrupole_coupling_size_MHz": 57.4, "highest_NQR_line_MHz": 9.57}, "O": {"Vzz_1e21_V_per_m2": 2.96, "asymmetry": 0.0, "isotope": "17O", "quadrupole_coupling_size_MHz": 1.83, "highest_NQR_line_MHz": 0.549}}}, "structure": {"cell": {"a": 4.716, "c": 16.418}, "sites": [["Ca", "4c", 0, 0.5, 0], ["Ca", "4e", 0, 0, 0.1631], ["Bi", "4e", 0, 0, 0.3594], ["O", "2a", 0, 0, 0]], "relaxed_in": "r²SCAN+rVV10", "starting_structure": "a calculated one from the Materials Project"}, "ground_state": {"method": "r²SCAN+rVV10", "program": "dft", "energy_above_hull_meV_per_atom": 0, "magnetic_order": "none"}, "notes_on_the_results": {"notes": ["By Löwdin's projections, Bi's p orbital along the axis of Vzz holds 1.43 electrons, and the two across it 1.41 each on average. These counts move charge from anions to cations, so they compare only between sites with like neighbours, and to about 0.03 electron. So small an imbalance says little about the gradient."]}, "run_times": {"this_property": ["r²SCAN+rVV10 single point with electric field gradients (7 atoms, 243 k-points, 800 eV cutoff): 44 s on 4 vCPUs (Intel Xeon).", "r²SCAN+rVV10 single point (7 atoms, 243 k-points): 12 s on 4 vCPUs (AMD EPYC).", "Together these used 3.7 vCPU-minutes."]}}